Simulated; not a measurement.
{"material": "amorphous Hf₇₄Si₂₆ oxynitride with 43% N", "nominal_atomic_percent": {"Hf": 27.97, "N": 26.75, "O": 35.46, "Si": 9.83}, "how_its_cells_were_made": "The learned potential PET-MAD-S 1.6 cooled 6 melts of about 100 atoms (starting temperature 4200 to 4500 K) at 93 to 99 K/ps, with its pressure corrected to DFT's, to 45% of their starting temperature, and then to 300 K in a few ps. VASP, in r²SCAN+rVV10 without spin, then relaxed each glass's atoms and volume at 0 K. Springs kept the hot anions from pairing. So fast a quench leaves more disorder than a real glass has, and the composition may really crystallise or unmix.", "cells": 6, "density": {"method": "The volume that VASP's r²SCAN+rVV10 gave after the learned potential's quench.", "known_error": "It was 4% from the measured density (root mean square) in 45 oxide glasses and dense films.", "g_per_cm3": 8.29}, "thermal_conductivity": {"method": "Calculated by the harmonic theory of Allen and Feldman, in r²SCAN+rVV10 without spin, by our plane-wave PAW DFT code. That relaxed each cell's atoms again at its volume, to 0.003 eV/Å, and found its force constants by perturbation theory, at 500 eV and Γ. They were interpolated to 4×4×4 wavevectors, with the long-ranged forces of the Born charges. A mode's diffusivity sums its couplings to the others by the heat flux, and we gave that sum's delta function a Gaussian's standard deviation of 1.2 to 1.3 meV, which is four spacings of the lower half of the modes. The modes have Bose–Einstein statistics, and the structure is frozen at every temperature. Anharmonicity, the long free paths of sound waves, any electrons' heat and a film's interfaces are left out.", "known_error": "It usually reads low, and it failed its check on films. For about 55 bulk oxide glasses at room temperature, it gave a median 0.8 of the measured value, and 0.65 to 1.1 for eight in ten. About a quarter of those were measured as diffusivities, which we multiplied by our own heat capacities. For 19 oxide and nitride films the median was 0.8 too, but that range was 0.5 to 1.6, and it predicted the changes between one laboratory's films no better than assuming none. In–Zn and In–Ga–Zn oxides read 0.45 to 0.75, and no oxide of Hf or Zr could be checked. Other temperatures are nearly unchecked, and the cold values can be much lower still, as Si₃N₄'s was at 100 K.", "numerical_tests": "In tests on three to fourteen oxide cells each, other k-points, a higher cutoff or HSE06 moved the value at 300 K by under 2%. Twice the atoms moved Al₂O₃'s by 2%, and SiO₂'s by −1 ± 8%. VASP's force constants, with our own sum, agreed within 3% in two cells.", "at_300_k_w_per_m_k": 0.711, "its_standard_error_over_the_cells": 0.02, "by_cell_at_300_k_w_per_m_k": {"1": 0.667, "2": 0.731, "3": 0.703, "4": 0.703, "5": 0.788, "6": 0.672}, "thermal_diffusivity_at_300_k_mm2_per_s": 0.302, "by_temperature_w_per_m_k": {"100 K": 0.344, "150 K": 0.471, "200 K": 0.573, "250 K": 0.652, "300 K": 0.711, "400 K": 0.789, "500 K": 0.834, "600 K": 0.862}}, "minimum_thermal_conductivity": {"method": "Cahill and Pohl's formula, for comparison, with the speeds of sound from Voigt's averages of VASP's r²SCAN+rVV10 elastic constants. For those a learned potential proposed how the ions follow a strain.", "known_error": "For about 75 oxides and nitrides, the value at 300 K was a median 1.0 times the measured one, and 0.7 to 1.6 for eight in ten. Such cells' Young's moduli average about a fifth under the measured ones, so the speeds are probably a tenth low.", "longitudinal_and_transverse_speeds_km_per_s": [5.15, 2.73], "at_300_k_w_per_m_k": 0.98, "at_high_temperature_w_per_m_k": 1.1}, "thermodynamics": {"method": "Our harmonic sums over the same r²SCAN+rVV10 modes of our DFT code, at constant volume.", "known_error": "They weren't checked against measurements. They leave out anharmonicity, expansion, the glass transition and the configurational entropy.", "heat_capacity_j_per_g_k": {"100 K": 0.117, "150 K": 0.173, "200 K": 0.219, "250 K": 0.256, "300 K": 0.284, "400 K": 0.323, "500 K": 0.346, "600 K": 0.361}, "vibrational_entropy_at_300_k_j_per_k_and_mole_of_atoms": 18.5, "zero_point_energy_mev_per_atom": 77.9}, "vibrations": {"method": "Our sums over the same harmonic r²SCAN+rVV10 modes and Allen–Feldman diffusivities of our DFT code, with the cells pooled. A participation ratio is 1 where all atoms share a mode's energy equally.", "known_error": "They weren't checked against measurements. In four cells of various glasses, VASP's wavenumbers agreed within about 5 cm⁻¹ (root mean square). So small a cell describes the lowest band poorly, and overstates a localised mode's participation ratio.", "columns": ["per cent of the modes", "their mean diffusivity in mm²/s", "per cent of the conductivity at 300 K", "their mean participation ratio at Γ", "per cent of the infrared intensity at Γ, by the Born charges of every cell"], "by_wavenumber_per_cm": {"0 to 100": [9.1, 0.518, 22.0, 0.21, 0.7], "100 to 200": [18.1, 0.311, 25.3, 0.25, 3.7], "200 to 300": [12.7, 0.227, 12.0, 0.32, 11.8], "300 to 400": [11.9, 0.261, 11.6, 0.32, 14.2], "400 to 500": [12.3, 0.284, 11.3, 0.31, 17.7], "500 to 600": [11.1, 0.28, 8.4, 0.29, 16.9], "600 to 700": [7.7, 0.309, 5.3, 0.25, 9.3], "700 to 800": [6.0, 0.218, 2.4, 0.19, 6.7], "800 to 900": [5.1, 0.15, 1.1, 0.13, 7.4], "900 to 1000": [3.8, 0.127, 0.5, 0.08, 6.8], "1000 to 1100": [1.8, 0.111, 0.2, 0.04, 3.8], "1100 to 1200": [0.3, 0.041, 0.0, 0.02, 1.0], "1300 to 1400": [0.1, 0.008, 0.0, 0.02, 0.2]}}, "dielectric_response": {"method": "Perturbation theory in r²SCAN+rVV10 by our DFT code, on a shifted 2×2×2 mesh, with the ions' part from the harmonic modes at Γ. One soft mode can dominate that part in a cell, so these are medians over every cell.", "known_error": "These weren't themselves checked against measurements. In 356 oxide cells both constants were a median 2% above those of a method in VASP, whose static constant erred by about 25% against measured oxides. That one was 1.6 to 1.8 times too high for five of nine films with much La or Zr, and only 0.4 to 0.6 of the four highest measured constants, those of Nb₂O₅, SrTa₂O₆, LaLuO₃ and a bismuth borate.", "electronic_dielectric_constant": 5.05, "static_dielectric_constant": 18.6, "mean_born_charges_e": {"Hf": 4.8, "N": -2.98, "O": -2.48, "Si": 3.46}}, "run_times": ["r²SCAN+rVV10 relaxation, perturbation theory with a field and Allen–Feldman sums in our DFT code, 6 runs (98 to 103 atoms): 676 to 961 s each on 16 vCPUs (AMD EPYC)."]}